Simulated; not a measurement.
{"series": "Capture at the levels of Ga_Hf–Ta_Hf in Hf₀.₅Zr₀.₅O₂ in hafnia's polar orthorhombic form, with Hf and Zr in alternate (001) planes", "what_changes": "the charge", "about": "These values are gathered from the members' own records, and the series may have further members that aren't given here. A pair of members is compared in the methods that have both. The methods disagree on it if two put it in opposite orders, each by more than any stated margin, and it's otherwise too close to tell if one is within that margin. Signs are counted likewise. A percentage is null where the mean size is within the margin. Agreement between methods doesn't show that they're right.", "quantities": [{"quantity": "the level above the valence band, in eV", "methods_and_checks": ["DFT, in supercells of 120 to 224 sites, with the screened hybrid HSE06, r²SCAN with 1/ε∞ of exact exchange (DD-r²SCAN), the middle-range hybrid HISS and plain r²SCAN. Each has its own band edges and its own curves, along the line between the two charges' minima. A small v is a vacancy. HSE06's levels passed their lab check, missing 55 measured ones, mostly in Si, Ge and GaN, by 0.13 eV on average (10% of the gap), while HISS's and r²SCAN's failed it. HSE06's differences within a host missed by 0.14 eV, nearly their own mean size, its only three in oxides were about 0.4 eV too shallow, and no gate oxide or silicon nitride was checked."], "members": [{"member": "(+1/0)", "note": "Its own record has further notes. The search for starts, in HSE06 or r²SCAN, met a state well under its own lowest Ga_Hf–Ta_Hf(+1), at this charge or another, in which the host had rearranged further or another defect had formed. That state wasn't taken as a start.", "HSE06": 0.73, "DD-r²SCAN": 1.16, "HISS": 1.28, "r²SCAN": 0.11}, {"member": "(0/-1)", "HSE06": 4.94, "DD-r²SCAN": 5.27, "HISS": 5.47, "r²SCAN": 4.2}, {"member": "(-2/-3)", "note": "It's outside the gap in r²SCAN.", "HSE06": 5.29, "DD-r²SCAN": 5.63, "HISS": 5.86, "r²SCAN": 4.5}], "agreement": {"margin": 0.03, "all methods": {"on_each_member's_sign": {"agree": 3, "disagree": 0}, "on_each_pair's_order": {"agree": 3, "disagree": 0}}, "DD-r²SCAN against HSE06": {"on_each_member's_sign": {"agree": 3, "disagree": 0}, "on_each_pair's_order": {"agree": 3, "disagree": 0}, "mean_difference": 0.367, "mean_absolute_difference_as_percent_of_the_mean_size": 10.0, "mean_absolute_difference_in_changes_between_members_as_percent_of_their_mean_size": 2.2}, "HISS against HSE06": {"on_each_member's_sign": {"agree": 3, "disagree": 0}, "on_each_pair's_order": {"agree": 3, "disagree": 0}, "mean_difference": 0.55, "mean_absolute_difference_as_percent_of_the_mean_size": 15.1, "mean_absolute_difference_in_changes_between_members_as_percent_of_their_mean_size": 0.9}, "r²SCAN against HSE06": {"on_each_member's_sign": {"agree": 3, "disagree": 0}, "on_each_pair's_order": {"agree": 3, "disagree": 0}, "mean_difference": -0.717, "mean_absolute_difference_as_percent_of_the_mean_size": 19.6, "mean_absolute_difference_in_changes_between_members_as_percent_of_their_mean_size": 3.7}}}, {"quantity": "the mean of the two charges' relaxation energies, in eV", "methods_and_checks": ["DFT, in supercells of 120 to 224 sites, with the screened hybrid HSE06, r²SCAN with 1/ε∞ of exact exchange (DD-r²SCAN), the middle-range hybrid HISS and plain r²SCAN. Each has its own band edges and its own curves, along the line between the two charges' minima. A small v is a vacancy. These missed their lab check: 20 in HSE06, mostly in GaN, were too large by 0.17 eV on average (53% of their mean), as an offset and not a factor, though changes within a host were good to 28%."], "members": [{"member": "(+1/0)", "note": "Its own record has further notes. HSE06's, DD-r²SCAN's and r²SCAN's rest on an extended curve.", "HSE06": 1.28, "DD-r²SCAN": 1.39, "HISS": 1.52, "r²SCAN": 0.96}, {"member": "(0/-1)", "note": "r²SCAN's rests on an extended curve.", "HSE06": 0.88, "DD-r²SCAN": 0.94, "HISS": 1.01, "r²SCAN": 0.74}, {"member": "(-2/-3)", "note": "r²SCAN's rests on an extended curve.", "HSE06": 0.78, "DD-r²SCAN": 0.86, "HISS": 0.94, "r²SCAN": 0.62}], "agreement": {"margin": 0.03, "all methods": {"on_each_member's_sign": {"agree": 3, "disagree": 0}, "on_each_pair's_order": {"agree": 3, "disagree": 0}}, "DD-r²SCAN against HSE06": {"on_each_member's_sign": {"agree": 3, "disagree": 0}, "on_each_pair's_order": {"agree": 3, "disagree": 0}, "mean_difference": 0.0833, "mean_absolute_difference_as_percent_of_the_mean_size": 8.5, "mean_absolute_difference_in_changes_between_members_as_percent_of_their_mean_size": 10.0}, "HISS against HSE06": {"on_each_member's_sign": {"agree": 3, "disagree": 0}, "on_each_pair's_order": {"agree": 3, "disagree": 0}, "mean_difference": 0.177, "mean_absolute_difference_as_percent_of_the_mean_size": 18.0, "mean_absolute_difference_in_changes_between_members_as_percent_of_their_mean_size": 22.0}, "r²SCAN against HSE06": {"on_each_member's_sign": {"agree": 3, "disagree": 0}, "on_each_pair's_order": {"agree": 3, "disagree": 0}, "mean_difference": -0.207, "mean_absolute_difference_as_percent_of_the_mean_size": 21.1, "mean_absolute_difference_in_changes_between_members_as_percent_of_their_mean_size": 36.0}}}, {"quantity": "the classical barrier to capturing an electron, in eV, where the level is in the gap and the curves give one under 2.5", "methods_and_checks": ["DFT, in supercells of 120 to 224 sites, with the screened hybrid HSE06, r²SCAN with 1/ε∞ of exact exchange (DD-r²SCAN), the middle-range hybrid HISS and plain r²SCAN. Each has its own band edges and its own curves, along the line between the two charges' minima. A small v is a vacancy. These missed their lab check: half of 16 in HSE06 were 0.12 to 2.3 eV where the measured activation energy is under 0.09, so a high one doesn't show that the real capture is slow."], "members": [{"member": "(+1/0)", "note": "Its own record has further notes."}, {"member": "(0/-1)", "note": "DD-r²SCAN's and r²SCAN's rest on an extended curve.", "HSE06": 0.01, "DD-r²SCAN": 0.01, "HISS": 0.0, "r²SCAN": 0.07}, {"member": "(-2/-3)", "HSE06": 0.06, "DD-r²SCAN": 0.0, "HISS": 0.02}]}]}